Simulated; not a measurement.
{"formula": "TaI2Cl2", "space_group": "Immm", "property": "point defect", "of": {"defect": "Cl vacancy"}, "method": {"name": "DD-RSH-CAM supercell at one k-point, with the atoms held where r²SCAN+rVV10 left them after a search in PBEsol, and corrected for its size", "program": "VASP 6.6.1, with our DFT code for the band gap and the permittivities, and pydefect 0.10.1 for the correction", "known_error": "Seven anion vacancies' levels were 0.2 eV from measured ones on average."}, "notes": ["Charges from +3 to −1 were calculated, in a supercell of 50 atoms whose images lie 11.1 Å apart. There, at one mean-value k-point, away from Γ, VASP relaxed seven defect structures with PBEsol, and then, with r²SCAN+rVV10, the best at each charge that the defect held. A relaxation stops, often at its first step in the second functional, once it is predicted to gain under 4 meV more in the first or 8 meV in the second, and that gain is counted. One that runs out of steps may have up to 50 meV left. The size correction (after Kumagai and Oba) uses a static permittivity of 5.5 to 11.0 by axis.", "The remaining notes are on the crystal's structure and ground state.", "The gap of a halide in r²SCAN+rVV10 is typically 25 to 35% too narrow, by our tests."], "caution": "Some of these results are doubtful; see the notes after them.", "structure": {"cell": {"a": 7.503, "b": 8.182, "c": 9.816}, "sites": [["Ta", "4e", 0.208, 0, 0], ["I", "4i", 0, 0, 0.231], ["I", "4j", 0.5, 0, 0.1936], ["Cl", "8n", 0.23, 0.2826, 0]], "relaxed_in": "r²SCAN+rVV10", "starting_structure": "a calculated one from the Materials Project"}, "values": {"host_band_gap_eV": 2.63, "stable_charges": [1, 0], "transition_levels": [{"charges": "+1/0", "above_valence_band_eV": 1.69, "below_conduction_band_eV": 0.93}]}, "ground_state": {"method": "r²SCAN+rVV10", "program": "our DFT code", "energy_above_hull_meV_per_atom": 0, "magnetic_order": "none"}, "notes_on_the_results": {"notes": ["VASP then ran DD-RSH-CAM on three of the defect's structures and on the perfect cell, with the atoms held. Those are the states that were stable in r²SCAN or might become so, and the hybrid hasn't tested any other charge. The valence-band top is the perfect cell's highest level, moved by r²SCAN's step from its k-point to the true top, and the gap of 2.6 eV is DD-RSH-CAM's by our DFT code. These values leave out spin–orbit coupling, which narrows the ground state's gap by 0.06 eV. DD-RSH-CAM's share of exact exchange falls from 100% at short range to 19% at long range, which is the inverse of the crystal's electronic permittivity, and is half way between at 0.4 Å. Where a band edge is made of d levels whose shell isn't full, DD-RSH-CAM's gap can be far too wide: by 1 to 3 eV in the monoxides from MnO to NiO (Liu et al., 2020, J. Phys.: Condens. Matter 32, 015502). In our tests it is 0.7 eV too wide in TiO₂, whose shell is empty, and in LiCoO₂, whose cobalt has no moment, it is 6.5 eV where HSE06 gives 4.2.", "As the Fermi level rises through the gap, the defect's charge goes from +1 to 0. (+1/0) lies 1.69 eV above the valence-band top and 0.93 eV below the conduction-band bottom. No negative state was found to be stable in the gap (though the crossing (0/−1) lies only 0.37 eV inside the conduction band).", "Counting from the valence-band top, the study from r²SCAN+rVV10's energies, in HSE06's gap of 2.0 eV, has (+1/0) at 1.37 eV. That puts (+1/0) 0.63 eV below HSE06's conduction-band bottom.", "At a charge of +1, its nearest Ta (at first 2.32 Å away) moves about 0.45 Å outwards. At a charge of 0, with one unpaired electron and 83% of the atoms' spin on one Ta, its nearest Ta (at first 2.32 Å away) moves about 0.35 Å outwards.", "At a charge of −1, DD-RSH-CAM leaves a force of 0.8 eV/Å, net of any in the perfect cell, on an atom of a localised state that misses being stable by 0.37 eV, so that state might gain up to some tenths of an eV by relaxing."]}, "run_times": {"this_property": ["Our DFT code, r²SCAN DFPT permittivity and Born charges with their ground state (10 atoms, 96 k-points, further k-points of its own for the field's response): 16 s on 16 vCPUs (Intel Xeon).", "Our DFT code, RPA@r²SCAN dielectric matrix at one q-point with its ground state (10 atoms, 2 k-points, 1,257 empty bands, 150 eV screening cutoff): 25 s on 16 vCPUs (Intel Xeon).", "Our DFT code, DD-RSH-CAM single point (10 atoms, 4×4×4 k-mesh): 71 s on 16 vCPUs (Intel Xeon).", "Our DFT code, DD-RSH-CAM's screened stand-in single point with band energies (10 atoms, 4×4×4 k-mesh, bands at 2 k-points): 3.2 min on 16 vCPUs (Intel Xeon).", "Our DFT code, r²SCAN single point, 2 runs (10 atoms): 8 s (3×3×3 k-mesh) and 13 s (5×5×5 k-mesh) on 4 vCPUs (AMD EPYC).", "Our DFT code, r²SCAN single point with band energies, 2 runs (10 atoms, 3×3×3 k-mesh): 11 s (bands at 24 k-points) and 18 s (bands at 55 k-points) on 4 vCPUs (AMD EPYC).", "Our DFT code, HSE06 single point with band energies (10 atoms, 4×4×4 k-mesh, bands at 2 k-points): 2.2 min on 16 vCPUs (Intel Xeon).", "Our DFT code, r²SCAN single point with band energies (10 atoms, 4×4×4 k-mesh, bands at 4 k-points): 17 s on 4 vCPUs (Intel Xeon).", "Our DFT code, r²SCAN DFPT Γ-point phonons, permittivity and Born charges with their ground state (10 atoms, 96 k-points, further k-points of its own for the field's response): 70 s on 16 vCPUs (Intel Xeon).", "pydefect, finite-size charge corrections, 9 runs: 2 to 3 s each on 4 vCPUs (AMD EPYC), summing to 22 s.", "Its runs, timed or not, include those on the perfect crystal, and the semilocal search for the defect's structures."]}}